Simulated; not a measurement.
{"formula": "Sc2C", "space_group": "P-31m", "property": "a calculation that gave no result", "of": {"calculation": "magnetocrystalline anisotropy", "settings": {"functional": "r2SCAN", "self-consistent": false}}, "method": {"name": "magnetocrystalline anisotropy, for the crystal as relaxed in r²SCAN", "program": "dft"}, "caution": "The crystal's structure or ground state is in some doubt; see the notes after the results.", "structure": {"cell": {"a": 5.662, "c": 5.447}, "sites": [["Sc", "6k", 0.3321, 0, 0.2595], ["C", "1a", 0, 0, 0], ["C", "2d", "1/3", "2/3", 0.5]], "relaxed_in": "r²SCAN", "starting_structure": "a calculated one from the Alexandria database"}, "ground_state": {"method": "r²SCAN", "program": "dft", "energy_above_hull_meV_per_atom": 112, "magnetic_order": "ferromagnetic", "kind_of_order_is_decided_in_this_method": false}, "notes_on_the_results": {"notes": ["The anisotropy is not settled, since the spins' response to spin–orbit coupling could not be solved.", "The remaining notes are on the crystal's structure and ground state.", "The crystal lies 112 meV per atom above another structure of this formula, one built by analogy with a form of Lu₂C, in space group R-3m.", "DFT often gives a metal weak moments that the real one lacks, so this one's may not be real."]}, "run_times": {"this_calculation": ["r²SCAN single point with force-theorem magnetic anisotropy, stopped by an error (9 atoms, 7×7×7 k-mesh, spin-polarised): 33 s on 16 vCPUs (Intel Xeon)."]}}